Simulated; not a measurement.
{"formula": "HfTi2AuN", "space_group": "P4/mmm", "property": "magnetic moments under pressure", "method": {"name": "r²SCAN, from cells of slightly less and more volume with the shape and atoms relaxed, at 0 K", "program": "dft", "known_error": "In our tests of r²SCAN on three strongly magnetic metals, the net moment's fall with pressure was within 12% of the measured one in two of them, but three times too small in YFe₂, and in 29 crystals whose d ln m/d ln V was 1 or more, another meta-GGA found no magnetic order in half, and typically differed by a factor of two in the rest."}, "notes": ["The values leave out spin–orbit coupling.", "The remaining notes are on the crystal's structure and ground state.", "r²SCAN can give a metal moments that are too large, or that the real one lacks, and can choose the wrong order."], "caution": "Some of these results are doubtful; see the notes after them.", "values": {"log_moment_slope_with_log_volume": 1.38, "hydrostatic_bulk_modulus_GPa": 189}, "structure": {"cell": {"a": 4.118, "c": 4.417}, "sites": [["Hf", "1a", 0, 0, 0], ["Ti", "2e", 0, 0.5, 0.5], ["Au", "1c", 0.5, 0.5, 0], ["N", "1b", 0, 0, 0.5]], "relaxed_in": "r²SCAN", "starting_structure": "a calculated one from the Alexandria database"}, "ground_state": {"method": "r²SCAN", "program": "dft", "energy_above_hull_meV_per_atom": 16, "magnetic_order": "antiferromagnetic"}, "notes_on_the_results": {"notes": ["With 2% less and more volume (steps of 0.02 in ln V), and the shape and atoms relaxed, in the same magnetic order, the pressure changes by +3.94 and −3.61 GPa, which is a bulk modulus of 189 GPa. Each 1% of volume changes a by 0.33% and c by 0.34%.", "The integral of the spin density's size, which is 0.30 μB per atom, changes by −2.64% when squeezed and by +2.86% when stretched, so d ln m/d ln V is 1.38.", "Its elastic constants didn't settle whether the structure is mechanically stable, and these results are for it with its symmetry kept."]}, "run_times": {"this_property": ["r²SCAN relaxation in a fixed cell, 5 runs (10 atoms, 576 k-points, spin-polarised, 1 step): 18 to 24 s each on 16 vCPUs (AMD EPYC), summing to 1.7 min."]}}